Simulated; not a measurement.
{"property": "binding energies and charge levels of a defect pair", "host": "wurtzite ZnO", "formula": "ZnO", "space_group": "P6_3mc", "defect": "Mg on a site of Zn next to Na on a site of Zn", "symbol": "Mg_Zn–Na_Zn", "method": "The defects' values and the gaps are calculated by DFT, and not measured. The main ones are the hybrid HSE06's, with PBE0's and r²SCAN's beside them where those were obtained. The program is the DFT code, a plane-wave PAW code, at 420 eV, with one mean-value k-point in each supercell. In every functional the cell is held at r²SCAN's lattice, and the host's sites and the distances between them are r²SCAN's. At each charge r²SCAN relaxed many starts in the small cell (sites, bonds made or broken, spins and random moves), and the best of those in the main cell. HSE06 then relaxed the best few at the charges that might be stable, with further starts where a carrier might settle on one atom. PBE0, whose gap is wider, relaxed HSE06's lowest states again. Charged cells have Kumagai and Oba's correction (Phys. Rev. B 89, 195205), by our own code, with the static permittivity. Band edges are the perfect crystal's in the same functional, a hybrid's from a coarse mesh plus r²SCAN's change to a fine one, and they aren't shifted to the measured gap. As a check of the size, r²SCAN's lowest structures were relaxed again in the large cell. There is no spin–orbit coupling, dispersion term or vibrational energy. Each run's spin is collinear and fixed. Open shells with no net spin were tried only on dangling bonds in a covalent crystal, or where some moments had turned over by themselves. Holes on separate anions were mostly tried only with parallel spins, so their net spin is undecided.", "known_error": "Against 60 measured levels of pairs, most of them in Si and none a deep one in an oxide, this method's HSE06 missed by 0.09 eV on average and by at most 0.42, so close levels or spins may be in the wrong order, and 14 of the 60 came out metastable or at or beyond a band's edge. Against 18 measured binding energies HSE06 missed by 0.21 eV on average and by at most 0.74, nearly always binding too strongly. Other functionals' values weren't checked against measurements. Levels in wide-gap oxides and nitrides are probably less sure, since they move with the share of exact exchange. The large cell moved about 95% of r²SCAN's levels and bindings by 0.09 eV or less, though it tends to move a layered host's further. Searching 61 defects again, with three times the random moves, found a lower state in HSE06 for 5 of them, by 0.2 to 0.5 eV, and at 7 of 183 stable charges.", "definitions": "The two parts are nearest neighbours of their kinds of site, and an interstitial lies beside its partner or on an atom beside it. A binding energy is the separate parts' energy less the pair's, so it's positive where they attract. At a fixed charge the parts share it in the cheapest way that their counted states allow, which may leave a hole (h⁺) or an electron (e⁻) to the crystal. At a given Fermi level each has its own stable charge, and electrons come and go at that level. A neutral defect is the lowest of its neutral state and its charged ones with their carriers given to the crystal, at the band's edge or self-trapped. Each charge has the lowest sites, shape and spin that were found for it, so a level may join states on unlike sites. Levels are thermodynamic. Stable charges, structures and unlabelled values are HSE06's. A level at or just beyond an edge is of a localised state, and may lie inside the real gap, above all where HSE06's is too narrow. Another functional's values are for the same charges, from its own valence band, and may lie outside its own gap. They're left out where no such state was obtained in it, or its lowest isn't counted. A state isn't counted if a carrier has over 30% of its weight spread on the far half of the atoms, so shallow, hydrogen-like levels are missing, and such a donor or acceptor shows as charged across the gap. Nor is one in which the host breaks down at an extreme charge, by joining its anions with more holes than the parts bring or by further atoms leaving their sites, though most that have a milder charge's shape do count, as do most pairs with v_O at +2. Such states weren't searched in full. A state's energy is its cell's less the perfect cell's, with its electrons exchanged at the valence band's top and no reservoir for its atoms. Its nearest atoms are in Å from its middle. An atom's moment is the spin in its share of the cell, which can be a neighbour's dangling bond's. A small v is a vacancy.", "notes_with_values_in_HSE06_unless_they_name_another_method": ["Some of these results are doubtful; see the notes after them."], "band_gap_eV": {"HSE06": 2.53, "PBE0": 3.21, "r2SCAN": 1.24}, "binding_energies": {"at_fixed_charge": [{"reaction": "Mg_Zn(0) + Na_Zn(-1) + h⁺ → Mg_Zn–Na_Zn(0)", "binding_eV": {"HSE06": 0.07}}, {"reaction": "Mg_Zn(0) + Na_Zn(-1) → Mg_Zn–Na_Zn(-1)", "binding_eV": {"HSE06": -0.01, "PBE0": -0.01, "r2SCAN": -0.01, "r2SCAN_in_the_large_cell": -0.01}}], "by_fermi_level_in_HSE06": [{"fermi_level": "the valence band's top", "reaction": "Mg_Zn(0) + Na_Zn(-1) → Mg_Zn–Na_Zn(0) + e⁻", "binding_eV": {"HSE06": 0.07}}, {"fermi_level": "mid-gap", "reaction": "Mg_Zn(0) + Na_Zn(-1) → Mg_Zn–Na_Zn(-1)", "binding_eV": {"HSE06": -0.01}}, {"fermi_level": "the conduction band's bottom", "reaction": "Mg_Zn(0) + Na_Zn(-1) → Mg_Zn–Na_Zn(-1)", "binding_eV": {"HSE06": -0.01}}], "between_neutral_defects_in_HSE06": {"binding_eV": {"HSE06": 0.07}, "with_their_carriers_in_the_crystal": ["Na_Zn(-1)"]}, "further_apart_in_r2SCAN": {"charge": -1, "about": "Some pairings beyond nearest neighbours, on the nearest pair's kinds of site, each relaxed once at its spin, with no search. A negative energy means that it's bound more strongly.", "pairings": [{"sites_apart_Å": 4.56, "energy_above_the_nearest_pair_eV": {"r2SCAN": -0.01}}]}}, "stable_charges_in_HSE06": [0, -1], "charge_transition_levels": [{"transition": "(0/-1)", "above_valence_band_eV": {"HSE06": 0.08, "PBE0": 0.45}, "below_conduction_band_in_HSE06_eV": 2.45}], "parts_alone": {"Mg_Zn": {"stable_charges_in_HSE06": [0], "charge_transition_levels": []}, "Na_Zn": {"stable_charges_in_HSE06": [-1], "charge_transition_levels": []}}, "states": [{"method": "HSE06", "charge": 0, "stable_for_fermi_levels_eV": [0.0, 0.08], "net_spin_μB": 1, "structure": "One Mg lies on a 4-fold site of Zn, with 4 O at 1.92 to 1.97 Å. One Na lies on a 4-fold site of Zn, with 4 O at 2.15 to 2.29 Å. Those two atoms are 3.20 Å apart. Its largest moments, in μB, are 0.62 on O.", "energy_eV": {"HSE06": 3227.746}, "of_which_Kumagai_Oba_correction_eV": 0, "nearest_atoms": ["Mg 0.01 -0.94 -1.29", "Na -0.01 0.94 1.29", "O 0.01 -1.11 0.63", "O 1.63 -1.85 -1.92", "O -1.62 -1.85 -1.92", "O 0.01 0.94 -1.88", "O -1.77 1.99 0.65", "O 1.78 1.98 0.66", "O 0.00 0.95 3.58"]}, {"method": "HSE06", "charge": -1, "stable_for_fermi_levels_eV": [0.08, 2.53], "net_spin_μB": 0, "structure": "One Mg lies on a 4-fold site of Zn, with 4 O at 1.92 to 1.97 Å. One Na lies on a 4-fold site of Zn, with 4 O at 2.18 to 2.20 Å. Those two atoms are 3.24 Å apart.", "energy_eV": {"HSE06": 3227.829}, "of_which_Kumagai_Oba_correction_eV": 0.237, "nearest_atoms": ["Mg 0.00 -0.94 -1.32", "Na 0.00 0.94 1.32", "O 0.00 -1.11 0.59", "O 1.62 -1.86 -1.94", "O -1.62 -1.86 -1.94", "O 0.00 0.94 -1.91", "O 1.78 1.98 0.62", "O -1.78 1.98 0.62", "O 0.00 0.95 3.51"]}], "search": {"charges_tried": [-3, -2, -1, 0, 1], "r2SCAN_relaxations_in_the_small_cell": 188, "r2SCAN_relaxations_in_the_main_cell": 6, "HSE06_relaxations": 11}, "host_crystal": {"lattice": "relaxed in r²SCAN", "primitive_cell_Å": ["3.2351 0.0000 0.0000", "-1.6176 2.8017 0.0000", "0.0000 0.0000 5.2112"], "atoms_Å": ["Zn 0.0000 1.8678 5.2096", "Zn 1.6176 0.9339 2.6040", "O 0.0000 1.8678 1.9767", "O 1.6176 0.9339 4.5823"], "static_permittivity_in_r2SCAN_xx_yy_zz": [8.8, 8.8, 9.7], "supercells": {"small": {"atoms": 72, "nearest_image_Å": 10}, "main": {"atoms": 140, "nearest_image_Å": 12.4, "matrix": [[2, 4, -1], [1, -3, -1], [-4, -3, -1]], "k_point": [0.23, -0.23, 0.25]}, "large": {"atoms": 280, "nearest_image_Å": 16}}}, "notes_on_the_results": {"notes_with_values_in_HSE06_unless_they_name_another_method": ["Mg_Zn–Na_Zn(0) has a state whose carrier is too diffuse for this cell (36% of it is on the far half of the atoms), which isn't counted. As the cell gives it, it would be stable by up to 0.10 eV, so a level near that band may be missing.", "Na_Zn(+1) has a state whose carrier is too diffuse for this cell (37% of it is on the far half of the atoms), which isn't counted. As the cell gives it, it would be stable by up to 0.08 eV, so a level near that band may be missing.", "Na_Zn(0) has a state whose carrier is too diffuse for this cell (36% of it is on the far half of the atoms), which isn't counted. As the cell gives it, it would be stable by up to 0.20 eV, so a level near that band may be missing.", "HSE06 localised no hole on Na_Zn, so a deep level is probably missing. Published DFT with a correction for holes (Lany and Zunger, 2009, arXiv:0905.0018) puts the hole on one O, and (0/-1) at 0.79 eV above the valence band. If so, bindings between neutral defects or at a Fermi level under that one may be off by up to that much."]}, "run_times": ["search of many r²SCAN relaxations, four at a time, in the small cell, 7 runs (72 atoms): 344 to 1,064 s each on 16 vCPUs (AMD EPYC).", "r²SCAN relaxation, in the main cell, 11 runs: 40 to 112 s each on 8 vCPUs (AMD EPYC, Intel Xeon).", "HSE06 band edges, in the primitive cell (4 atoms): 8 s on 32 vCPUs (AMD EPYC).", "r²SCAN band edges, in the primitive cell, 2 runs (4 atoms): 5 to 10 s each on 32 vCPUs (AMD EPYC).", "HSE06 relaxation, in the main cell, 12 runs: 5 to 30 s each on one H100.", "r²SCAN relaxation, in the large cell: 57 s on 32 vCPUs (AMD EPYC).", "r²SCAN relaxation, in the large cell: 5 s on one H100.", "PBE0 relaxation, in the main cell, 3 runs: 5 to 21 s each on one H100.", "PBE0 band edges, in the primitive cell (4 atoms): 7 s on 32 vCPUs (AMD EPYC)."]}